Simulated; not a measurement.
{"formula": "Mg3Pd3Al", "space_group": "R-3m", "property": "electric field gradients and quadrupole couplings", "method": {"name": "r²SCAN", "program": "our DFT code", "known_error": "In our tests on 74 crystals, 83 quadrupole couplings of various elements lay typically 10% from the measured ones, and within 25% four times in five, though small ones can be far off."}, "notes": ["The gradients are for atoms at rest. Vzz is the tensor's principal value of largest size. A coupling is the size of eQVzz/h, for the isotope's tabulated quadrupole moment Q (Stone, IAEA, INDC(NDS)-0833, 2021).", "The gradient at Pd is what is left of large parts that cancel. In our repeats of gradients over 0.3 × 10²¹ V/m² that passed our other checks, our DFT code's and VASP's sizes differed by over a quarter at 3 of 36 sites of Pd and 12 of 55 of Pt."], "caution": "Some of these results are doubtful; see the notes after them.", "structure": {"cell": {"a": 8.671, "c": 5.516}, "sites": [["Mg", "9d", 0.5, 0, 0.5], ["Pd", "9e", 0.5, 0, 0], ["Al", "3b", 0, 0, 0.5]], "relaxed_in": "r²SCAN", "starting_structure": "a calculated one from the Alexandria database"}, "values": {"sites": {"Mg": {"Vzz_1e21_V_per_m2": 2.42, "asymmetry": 0.12, "isotope": "25Mg", "quadrupole_coupling_size_MHz": 11.6, "highest_NQR_line_MHz": 3.48}, "Pd": {"Vzz_1e21_V_per_m2": 8.46, "asymmetry": 0.16, "isotope": "105Pd", "quadrupole_coupling_size_MHz": 135, "highest_NQR_line_MHz": 40.3}, "Al": {"Vzz_1e21_V_per_m2": 2.21, "asymmetry": 0.0, "Vzz_axis": "along c", "isotope": "27Al", "quadrupole_coupling_size_MHz": 7.83, "highest_NQR_line_MHz": 2.35}}}, "ground_state": {"method": "r²SCAN", "program": "our DFT code", "energy_above_hull_meV_per_atom": 78, "magnetic_order": "none"}, "notes_on_the_results": {"notes": ["By Löwdin's projections, Al's p orbital along the axis of Vzz holds 0.91 electrons, and the two across it 0.95 each on average. These counts move charge from anions to cations, so they compare only between sites with like neighbours, and to about 0.03 electron. In our tests an imbalance of under 0.2 electron followed the gradient poorly.", "At Mg and Pd, a coarser mesh of k-points may change the gradient by up to a quarter, or by 0.04 × 10²¹ V/m² where it is small."]}, "run_times": {"this_property": ["Our DFT code, r²SCAN single point with electric field gradients (7 atoms, 3,500 k-points): 13 s on 16 vCPUs (AMD EPYC).", "Our DFT code, r²SCAN single point with electric field gradients (7 atoms, 12×12×12 k-mesh): 25 s on 4 vCPUs (AMD EPYC).", "Our DFT code, r²SCAN single point (7 atoms, 9×9×9 k-mesh): 19 s on 4 vCPUs (AMD EPYC).", "Together these used 6.4 vCPU-minutes."]}}